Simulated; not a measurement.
{"formula": "Fe10Al6B", "space_group": "P-31m", "property": "relaxed structure and formation energy", "method": {"name": "r²SCAN", "program": "dft", "known_error": "On magnetic metals in our tests, it missed measured formation enthalpies by 0.08 eV per atom and volumes by 2% on average. Its competing phases and elements may have used any of our builds. Put on one zero, their energies agreed within 0.13 meV per atom in nine of ten, but about one magnetic run in fifty ended in another state."}, "notes": ["A learned potential took the relaxation's first steps, and DFT finished it. No distortion of lower symmetry was looked for, except any that an order of spins or orbitals brings, so the crystal may be unstable against one.", "The hull is built from a list of measured and predicted phases of these elements, in the same method. Most of those were relaxed by a learned potential and then loosely by DFT, which in a few left the potential's cell as it was.", "In our tests the cohesive energies of 22 transition metals missed by 0.4 eV per atom on average, and a compound carries its elements' errors in proportion.", "The states at the Fermi level are averaged over about 0.1 eV.", "A label such as Fe1 counts that element's sites, in the structure's order.", "The formation energy is relative to ferromagnetic bcc Fe, fcc Al and α-rhombohedral B.", "Our list of phases has no other structure of this formula, so none was compared.", "r²SCAN puts the magnetic metals Cr, Fe and Co too low in energy beside many of their compounds, so one that has been made can seem unstable, most of all where that element is among its competing phases. In our tests, the formation energies of CoSb, Co₂P, Zr₂Co, HfCo₂, FeGe, FeSi and Cr₃Si lay about 0.1 to 0.2 eV per atom above measured ones, but those of Pt's alloys with Cr or Fe (CrPt₃, FePt, FePt₃ and Fe₃Pt) lay about as far below.", "r²SCAN can give a metal moments that are too large, or that the real one lacks, and can choose the wrong order."], "values": {"formation_energy_eV_per_atom": -0.123, "energy_above_hull_meV_per_atom": 122, "cohesive_energy_eV_per_atom": 4.5, "band_gap_eV": 0.0, "states_at_fermi_level_per_eV_per_atom": 0.54, "unenhanced_sommerfeld_coefficient_mJ_per_K2_per_mol_of_atoms": 1.27, "density_g_per_cm3": 5.84, "volume_Å3_per_atom": 12.22, "magnetic_order": "ferromagnetic", "kind_of_order_is_decided_in_this_method": true, "net_moment_μB_per_formula_unit": 23.19, "dimensions_of_bonding": 3, "is_polar": false, "nearest_neighbours_Å": {"Fe–B": 2.08, "Fe–Fe": 2.37, "Fe–Al": 2.46}, "neighbours": {"Fe1": "2 Fe at 2.37 Å and 6 Al at 2.46 Å", "Fe2": "8 Fe (2 at 2.37 and 6 at 3.02 Å) and 6 Al at 2.48 Å", "Fe3": "1 B at 2.08 Å, 5 Al at 2.49 to 2.72 Å and 10 Fe at 2.76 to 3.08 Å", "Al": "9 Fe at 2.46 to 2.72 Å and 2 Al at 2.72 and 2.77 Å", "B": "6 Fe at 2.08 Å [BFe₆ octahedron, angles 87 to 93°]"}, "lowest_mixture_of_other_formulas": [{"formula": "Fe2Al", "space_group": "P-3m1", "share_of_atoms": 0.688, "formation_energy_eV_per_atom": -0.227, "structure_is_from": "Alexandria"}, {"formula": "Fe3Al4", "space_group": "C2/m", "share_of_atoms": 0.165, "formation_energy_eV_per_atom": -0.251, "structure_is_by_analogy": true}, {"formula": "Fe2AlB2", "space_group": "Pbam", "share_of_atoms": 0.147, "formation_energy_eV_per_atom": -0.319, "structure_is_from": "our own calculations"}], "energy_above_that_mixture_meV_per_atom": 122}, "structure": {"cell": {"a": 7.112, "c": 4.744}, "sites": [["Fe", "2c", "1/3", "2/3", 0], ["Fe", "2d", "1/3", "2/3", 0.5], ["Fe", "6k", 0.2315, 0, 0.2663], ["Al", "6k", 0.4025, 0, 0.7529], ["B", "1a", 0, 0, 0]], "relaxed_in": "r²SCAN", "before_relaxation": {"source": "a calculated one from the Alexandria database", "space_group": "P-31m", "cell": {"a": 7.034, "c": 4.764}, "sites": [["Fe", "2c", "1/3", "2/3", 0], ["Fe", "2d", "1/3", "2/3", 0.5], ["Fe", "6k", 0.2321, 0, 0.2616], ["Al", "6k", 0.4001, 0, 0.7515], ["B", "1a", 0, 0, 0]]}}, "run_times": {"relaxation_and_ground_state": ["The learned potential PET-OMat, first guess at the structure, which DFT may not use (17 atoms): 7 s on 4 vCPUs (Intel Xeon).", "r²SCAN single point, 12 runs: from 15 s (17 atoms, 80 k-points, spin-polarised) to 2.5 min (17 atoms, 324 k-points, spin-polarised, light settings) on 4 vCPUs, summing to 12 min.", "r²SCAN single point, 5 runs (spin-polarised): from 9 s to 24 s (both of those: 17 atoms, 216 k-points, light settings) on 16 vCPUs, summing to 85 s.", "r²SCAN single point, 2 runs (34 atoms, spin-polarised): 3 s (150 k-points, light settings) and 4 s (294 k-points) on one H100 GPU.", "r²SCAN relaxation (17 atoms, 216 k-points, spin-polarised, 6 steps): 71 s on 4 vCPUs (Intel Xeon 6975P-C).", "r²SCAN relaxation (34 atoms, 108 k-points, spin-polarised, 6 steps): 5 s on one H100 GPU.", "r²SCAN relaxation (34 atoms, 108 k-points, spin-polarised, 7 steps): 46 s on 16 vCPUs (Intel Xeon).", "r²SCAN single point, with its SCF unconverged, 2 runs (17 atoms, 324 k-points, spin-polarised, light settings): 5.0 to 7.4 min each on 4 vCPUs (Intel Xeon 6975P-C).", "r²SCAN single point, 2 runs (17 atoms, 324 k-points, spin-polarised, light settings): 64 to 65 s each on one H100 GPU.", "r²SCAN single point (17 atoms, 216 k-points, spin-polarised, light settings): 94 s on 4 vCPUs (AMD EPYC).", "r²SCAN single point with band energies (17 atoms, 539 k-points, bands at 152 k-points, spin-polarised): 20 s on 16 vCPUs (AMD EPYC).", "Together these used 2.5 vCPU-hours and 2.3 min of an H100."]}}